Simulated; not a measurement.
{"formula": "Ti2Ag", "space_group": "I4/mmm", "property": "relaxed structure and ground state", "method": {"name": "rVV10", "program": "VASP 6.6.1", "in_general": "The crystal is relaxed with density functional theory in VASP, a plane-wave PAW code, using rVV10, a nonlocal van der Waals functional, with spin. DFT starts from a learned potential's guess (PET-MAD or PET-OMat) where that lies near the starting structure, and from the starting structure too where the guess goes far. A few collinear magnetic orders are tried wherever a moment survives, and the relaxation keeps the starting symmetry unless such an order lowers it. All this is at 0 K, for perfectly ordered crystals, without zero-point energy, spin–orbit coupling or a Hubbard U. VASP gives the energies, forces and stresses, and our own optimiser moves the atoms and the cell, with the stress corrected for the finite cutoff."}, "values": {"volume_Å3_per_atom": 17.5, "density_g_per_cm3": 6.44, "formation_energy_eV_per_atom": -0.055, "band_gap_eV": 0.0, "magnetic_order": "none"}, "structure": {"cell": {"a": 2.937, "c": 12.166}, "sites": [["Ti", "4e", 0, 0, 0.3273], ["Ag", "2a", 0, 0, 0]], "relaxed_in": "rVV10", "starting_structure": "a calculated one from the Materials Project", "before_relaxation": {"space_group": "I4/mmm", "cell": {"a": 2.945, "c": 11.824}, "sites": [["Ti", "4e", 0, 0, 0.3285], ["Ag", "2a", 0, 0, 0]]}}, "notes_on_the_results": {"notes": ["Relaxed Ti₂Ag: space group I4/mmm, 3 atoms in the primitive cell, 17.50 Å³ per atom, 6.44 g/cm³", "Neighbours: Ti has 8 Ti (4 at 2.80 and 4 at 2.94 Å) and 4 Ag at 2.95 Å [cuboctahedron]. Ag has 4 Ag at 2.94 Å and 8 Ti at 2.95 Å [cuboctahedron].", "Formation energy: −0.055 eV per atom, from hcp Ti (space group P6_3/mmc) and fcc Ag (space group Fm-3m).", "Magnetism: no moments. No lower state came from starting with parallel spins.", "Band gap (rVV10): none, so it is a metal. The density of states at the Fermi level, averaged over about 0.1 eV, is 0.76 per eV per atom."]}, "run_times": {"this_calculation": ["VASP, rVV10 single point, 3 runs (3 atoms, light settings): from 21 s (512 k-points) to 35 s (512 k-points, spin-polarised) on 16 vCPUs, summing to 79 s.", "The learned potential PET-OMat, finite-difference Hessian to precondition DFT's relaxation, 2 runs (3 atoms): 12 to 14 s each on 4 vCPUs (Intel Xeon).", "VASP, rVV10 relaxation, 2 runs (3 atoms, 4 steps): 87 s (400 k-points) and 2.5 min (1,944 k-points) on 16 vCPUs.", "VASP, rVV10 single point with band energies (3 atoms, 800 k-points, bands at 184 k-points): 44 s on 16 vCPUs (Intel Xeon).", "Together these used 98 vCPU-minutes."]}}